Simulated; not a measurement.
{"formula": "Sc2Ni", "space_group": "Pnma", "property": "optical response and colour of a metal", "method": {"name": "r²SCAN", "program": "dft", "known_error": "In our tests on 21 metals, its reflectance near 633 nm missed the measured one by 4 percentage points in the median, but by 19 to 28 in copper, TiN and AuAl₂, and in an earlier test by 38 in VN."}, "notes": ["The spectrum is that of independent particles, without local fields or spin–orbit coupling. The free electrons' damping isn't calculated, but taken as 0.1 eV. The transitions between bands are smeared by 0.1 eV, and their lifetimes, which would smooth peaks and dips, are left out.", "A reflectance is a flat surface's at normal incidence, and the colour is that of its mirror reflection in daylight. They and ε are means over polarisations. The film is free-standing and has that mean ε, and the sunlight is AM1.5G. The sphere is far smaller than the wavelength, and a value for a range is a mean over photon energy. The dip is the lowest clear local minimum from 390 to 750 nm, and its place is only rough.", "The lowest plasmon is taken as the first energy at which ε₁ rises through zero with an ε₂ under 2, or under 5 if that zero is sharp. The strongest peak of energy loss can lie far higher. Over 8 eV ε₁ often grazes zero, so the plasmon can be many eV wide, and another zero could have counted. Its energy hasn't been tested against measurement."], "values": {"unscreened_plasma_energy_of_free_electrons_eV": 2.43, "least_unscreened_plasma_energy_over_polarisations_eV": 1.76, "polarisation_of_plasmon_and_onset": "along b", "lowest_plasmon_eV": 13.16, "interband_onset_eV": null, "reflectance_percent": {"450 nm": 45, "550 nm": 49, "633 nm": 51, "650 nm": 51}, "permittivity_at_633_nm": {"ε1": 1.9, "ε2": 19}, "dip_in_reflectance": {"wavelength_nm": 420, "reflectance_percent": 43}, "interband_ε2": {"0.5 eV": 63, "0.75 eV": 34, "1 eV": 21, "1.25 eV": 19, "1.5 eV": 21, "2 eV": 19, "3 eV": 13, "5 eV": 6.2}, "colour_CIELAB": {"L*": 75, "a*": 1, "b*": 4, "C*": 4}, "sunlight_absorbed_by_an_opaque_piece_percent": 47, "daylight_through_a_10_nm_film_percent": 27, "width_of_hyperbolic_range_eV": 0.0, "absorption_of_a_small_sphere_in_water_um2_per_um3": {"400 to 700 nm": 15, "700 to 1350 nm": 6.2}, "mean_interband_ε2_from_800_to_2500_nm": 29}, "structure": {"cell": {"a": 6.338, "b": 4.471, "c": 7.901}, "sites": [["Sc", "4c", 0.0168, 0.25, 0.1712], ["Sc", "4c", 0.1445, 0.25, 0.5825], ["Ni", "4c", 0.2383, 0.25, 0.9072]], "relaxed_in": "r²SCAN", "starting_structure": "a calculated one from the Open Quantum Materials Database"}, "ground_state": {"method": "r²SCAN", "program": "dft", "energy_above_hull_meV_per_atom": 0, "magnetic_order": "none"}, "notes_on_the_results": {"notes": ["The free electrons' plasma energy is 2.43 eV (1.8 along a, 3.1 along b and 2.2 along c). The plasmon is given for light polarised along b, where the crystal conducts best. That polarisation's ε₁ first rises through zero at 1.15 eV, but with an ε₂ of 19 that is too damped to count as a plasmon. The lowest zero that is sharp, or has little loss, is the plasmon at 13.16 eV.", "Up to 8 eV, the mean ε₂ of the transitions between bands has a local peak of 16 at 3.3 eV. For light polarised along b, the ε₂ of the transitions between bands is already over 1 at 0.3 eV, the lowest energy that is looked at, so no onset is given. A clear window, in which it stays under 1 just above the plasmon, is looked for only where the plasmon lies under 5 eV.", "At 633 nm, depending on the polarisation, it reflects 52% along a, 47% along b and 54% along c, a contrast of 7 points.", "The absorption of a small sphere of it in water has no strong, clear peak between 0.5 and 5 eV, but rises to 86 μm² per μm³ by 5 eV. The sphere's plasmon needs ε₁ near −3.5 and a small ε₂.", "From 2.54 eV to 2.95 eV, ε₁ is negative for one polarisation and positive for another, and that is the widest of several such stretches. But to count as hyperbolic it has to be larger in size than ε₂ in both, and no such range is 0.05 eV wide. Within that stretch it comes nearest at 2.80 eV, where ε is −1.2 + 14i along a, 4.0 + 11i along b and 1.4 + 14i along c."]}, "run_times": {"this_property": ["r²SCAN single point with independent-particle optics (12 atoms, 280 k-points, 140-point k-mesh for the optics, 208 bands, k·p interpolation between the k-points): 3.4 min on 4 vCPUs (Intel Xeon)."]}}